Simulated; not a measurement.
{"formula": "Ag2Zn3Al2", "space_group": "C2/m", "property": "optical response and colour of a metal", "method": {"name": "r²SCAN", "program": "dft", "known_error": "In our tests on 21 metals, its reflectance near 633 nm missed the measured one by 4 percentage points in the median, but by 19 to 28 in copper, TiN and AuAl₂, and in an earlier test by 38 in VN."}, "notes": ["The spectrum is that of independent particles, without local fields or spin–orbit coupling. The free electrons' damping isn't calculated, but taken as 0.1 eV. The transitions between bands are smeared by 0.1 eV, and their lifetimes, which would smooth peaks and dips, are left out.", "A reflectance is a flat surface's at normal incidence, and the colour is that of its mirror reflection in daylight. They and ε are means over polarisations. The film is free-standing and has that mean ε, and the sunlight is AM1.5G. The sphere is far smaller than the wavelength, and a value for a range is a mean over photon energy.", "r²SCAN puts the filled d bands of Ag too high, so any transitions from them begin too low, in a true metal by some tenths of an eV.", "The lowest plasmon is taken as the first energy at which ε₁ rises through zero with an ε₂ under 2, or under 5 if that zero is sharp. The strongest peak of energy loss can lie far higher. Over 8 eV ε₁ often grazes zero, so the plasmon can be many eV wide, and another zero could have counted. Its energy hasn't been tested against measurement."], "caution": "The crystal's structure or ground state is in some doubt; see the notes after the results.", "structure": {"cell": {"a": 8.99, "b": 3.002, "c": 8.18, "beta": 83.17}, "sites": [["Ag", "4i", 0.4319, 0, 0.2876], ["Zn", "2a", 0, 0, 0], ["Zn", "4i", 0.2825, 0, 0.8653], ["Al", "4i", 0.1461, 0, 0.4201]], "relaxed_in": "r²SCAN", "starting_structure": "a calculated one from the Alexandria database"}, "values": {"unscreened_plasma_energy_of_free_electrons_eV": 7.74, "least_unscreened_plasma_energy_over_polarisations_eV": 5.3, "polarisation_of_plasmon_and_onset": "in the direction in which the crystal conducts best", "lowest_plasmon_eV": 11.96, "interband_onset_eV": null, "reflectance_percent": {"450 nm": 75, "550 nm": 80, "633 nm": 81, "650 nm": 81}, "permittivity_at_633_nm": {"ε1": -25, "ε2": 21}, "interband_ε2": {"0.5 eV": 121, "0.75 eV": 77, "1 eV": 50, "1.25 eV": 38, "1.5 eV": 28, "2 eV": 19, "3 eV": 11, "5 eV": 2.6}, "plasmonic_quality_−ε1/ε2_at_633_nm": 1.2, "colour_CIELAB": {"L*": 92, "a*": -1, "b*": 4, "C*": 4}, "sunlight_absorbed_by_an_opaque_piece_percent": 19, "daylight_through_a_10_nm_film_percent": 18, "width_of_hyperbolic_range_eV": 0.0, "absorption_of_a_small_sphere_in_water_um2_per_um3": {"400 to 700 nm": 9.6, "700 to 1350 nm": 1.8}, "mean_interband_ε2_from_800_to_2500_nm": 58}, "ground_state": {"method": "r²SCAN", "program": "dft", "energy_above_hull_meV_per_atom": 61, "magnetic_order": "none"}, "notes_on_the_results": {"notes": ["The free electrons' plasma energy is 7.74 eV (9.2 along b, 8.2 at 13° from c and 5.3 at 20° from a). The plasmon is given for light polarised in the direction in which the crystal conducts best. With the transitions between bands, the lowest plasmon lies at 11.96 eV, where that polarisation's ε₁ rises through zero and ε₂, with the free electrons' part, is 1.1.", "For light polarised in the direction in which the crystal conducts best, the ε₂ of the transitions between bands is already over 1 at 0.3 eV, the lowest energy that is looked at, so no onset is given. A clear window, in which it stays under 1 just above the plasmon, is looked for only where the plasmon lies under 5 eV.", "At 633 nm, by axis, ε is −32 + 9.2i along b, −29 + 19i at 25° from c and −14 + 34i at 31° from a. Depending on the polarisation, the reflectance runs from 70 to 91%, a contrast of 21 points.", "The absorption of a small sphere of it in water has no strong, clear peak between 0.5 and 5 eV, but rises to 146 μm² per μm³ by 5 eV. The sphere's plasmon needs ε₁ near −3.5 and a small ε₂.", "The remaining notes are on the crystal's structure and ground state.", "The crystal's relaxation moved far from the starting structure."]}, "run_times": {"this_property": ["r²SCAN single point with independent-particle optics (7 atoms, 576 k-points, 76 bands, k·p interpolation between the k-points): 93 s on 4 vCPUs (AMD EPYC)."]}}